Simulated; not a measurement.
{"formula": "NiTiO3", "space_group": "R3c", "property": "surface energy and band edges", "of": {"face": "(1 0 -1 1)", "terminations": ["half a plane of O, with O at 0.48 Å and Ti at 0.89 Å beneath it as cut", "half a plane of O, with Ni at 0.32 Å, O at 0.65 Å and Ti at 1.19 Å beneath it as cut"]}, "method": {"name": "r²SCAN+U (U = 2.4 eV on Ni and 1.4 eV on Ti) on a slab", "program": "dft"}, "notes": ["The cut leaves half of one plane on each side, and a face that ends in a whole plane can have very different values.", "The cut breaks 12.3 Ni–O (2.04 to 2.09 Å) and 12.3 Ti–O (1.86 to 2.14 Å) bonds per nm², for the two new faces together.", "The slab's two sides differ, so its energy and stress are their means, and any pair of numbers is in the order of the terminations.", "With a U, the d or f electrons at a face may have several states, and no other was sought.", "The slab is bare and stoichiometric. A learned potential (PET-OMat) chose its cut.", "The remaining notes are on the crystal's structure and ground state.", "In our tests on oxides of divalent Mn or Ni, the gap in r²SCAN with a U was mostly too narrow, by up to 1.8 eV.", "r²SCAN+U can choose the wrong magnetic order, or give one to a crystal that really has none."], "caution": "Some of these results are doubtful; see the notes after them.", "structure": {"cell": {"a": 5.035, "c": 13.815}, "sites": [["Ni", "6a", 0, 0, 0], ["Ti", "6a", 0, 0, 0.2076], ["O", "18b", 0.0374, 0.3465, 0.2683]], "relaxed_in": "r²SCAN+U (U = 2.4 eV on Ni and 1.4 eV on Ti)", "starting_structure": "a calculated one from the Alexandria database", "slab": {"atoms": 100, "thickness_A": 20.8, "surface_cell": {"a": 5.45, "b": 8.96, "gamma": 95.1}}}, "values": {"mean_surface_energy_J_per_m2": null, "ionisation_energy_eV": null, "electron_affinity_eV": null}, "ground_state": {"method": "r²SCAN+U", "program": "dft", "energy_above_hull_meV_per_atom": 10, "magnetic_order": "antiferromagnetic"}, "notes_on_the_results": {"notes": ["As cut, the slab has an electric field inside, from a polar cut or from charge that passes between its sides, and it wasn't relaxed. Another termination of this face needn't have one. Such a field tilts a slab's levels, and makes its energy depend on its thickness. So its figures are unreliable, and none is given as a value.", "The remaining notes are on the crystal's structure and ground state.", "The crystal lies 10 meV per atom above another structure of this formula, a measured one (COD 9007389) in space group R-3."], "on_the_method": {"known_error": "None applies, since it gives no value."}}, "run_times": {"this_property": ["The learned potential PET-OMat, first guess at the structure, which DFT may not use (10 atoms): 12 s on 4 vCPUs (AMD EPYC).", "The learned potential PET-OMat, screening and relaxations of candidate slabs, 5 runs (at most 96 atoms): from 76 s (1 face) to 5.9 min (13 faces) on 16 vCPUs, summing to 13 min.", "r²SCAN+U relaxation in a fixed cell, 4 runs (9 k-points, spin-polarised, cell with vacuum): from 67 s (50 atoms, 6 steps) to 3.1 min (70 atoms, 8 steps) on 16 vCPUs, summing to 7.3 min.", "r²SCAN+U single point, 20 runs (spin-polarised): from 8 s (20 atoms, 81 k-points) to 16 min (50 atoms, 110 k-points, cell with vacuum) on 16 vCPUs, summing to 63 min.", "r²SCAN+U single point, 4 runs (10 atoms, spin-polarised): from 15 s (96 k-points) to 37 s (120 k-points) on 4 vCPUs, summing to 98 s.", "r²SCAN+U single point (120 atoms, 49 k-points, spin-polarised, cell with vacuum): 24 min on 32 vCPUs (Intel Xeon).", "r²SCAN+U single point with band energies, 2 runs (70 atoms, 12 k-points, bands at 29 k-points, spin-polarised, cell with vacuum): 5.7 to 5.8 min each on 16 vCPUs (Intel Xeon).", "r²SCAN+U single point with band energies (10 atoms, 4×4×4 k-mesh, bands at 1 k-point, spin-polarised): 8 s on 4 vCPUs (Intel Xeon).", "HSE06 single point with band energies (10 atoms, 4×4×4 k-mesh, bands at 7 k-points, spin-polarised): 29 s on 16 vCPUs (AMD EPYC).", "HSE06 single point, 2 runs (50 atoms, 6 k-points, spin-polarised, cell with vacuum): 3.9 to 4.2 min each on 16 vCPUs.", "Together these used 40 vCPU-hours.", "These runs were for 7 cuts of its faces together."]}}